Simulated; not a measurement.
{"material": "amorphous SiO₂/largely crystalline HfO₂ with an oxide layer of 50% Rb and 50% Zr", "family": "dipole layers between amorphous silica and largely crystalline hafnia", "design": {"dopant": "Rb", "codopant": "Zr", "share": 50}, "added_cations_1e14_per_cm2": {"Rb": 3.63, "Zr": 3.63}, "method": "Learned potentials made this structure. NEP89 quenched the two films, and PET-MAD relaxed them, and then, with every mass set to 25 u, melted the middle of the stack at 5000 K, held it at 3200 K for 4.5 ps, cooled it to 1400 K in 9 ps and then to 100 K, and relaxed it. r²SCAN at 500 eV (PAW, Γ point, dipole correction) then relaxed it for up to 12 steps, towards 0.12 eV/Å. Atoms tagged 0 stayed where the potentials put them, and those tagged 2 moved as one body. The undoped stacks' and crystalline oxides' values were calculated beforehand in the DFT code, with the same PAW files. A threshold shift is the vacuum step of a blank, which is the same stack with a layer of HfO₂, less this stack's.", "check_against_measurements": "This method missed its check: for six elements, differences between mean shifts were 0.32 V off, where 0.25 was allowed and predicting no change gives 0.44. That supports a large change's direction, and not its size. The other quantities are unchecked. No measured shift was compared for Rb. No measured shift was compared for Zr.", "limits": "There is no silicon channel, gate metal or fixed charge, and the layer was put at the interface by hand. The potentials have no explicit long-range electrostatics. PET-MAD's energies favour large dipoles more than r²SCAN's do, so it probably exaggerates differences between layers. The slab's free faces can set its gap. The melt's height is fixed by an assumed volume for each oxide, which the added thickness mostly repeats.", "note": "This is one small glass. Its step scatters from glass to glass by 0.6 to 1.2 V, depending on the layer, so only the mean of many is a prediction. A state's shares are as the DFT code divides it among the atoms, and another division would give other shares.", "zero_of_the_shifts": "The blank only adds HfO₂ to HfO₂, which should shift nothing, yet its vacuum step lies 0.26 ± 0.05 V from that of the stack with no layer, for an unknown cause. So the zero of these shifts is unsure by about that much, and those from the blank were mostly more negative than the measured ones.", "threshold_shift_of_all_cells_V": {"mean": -1.13, "standard_error": 0.084, "cells": 127, "mean_from_the_stack_with_no_layer": -0.869}, "r2SCAN": {"vacuum_step_hafnia_less_silica_eV": -0.828, "slab_gap_eV": 4.327, "highest_filled_state_shares": {"O": 0.94, "Si": 0.01, "Hf": 0.01, "Rb": 0.01, "Zr": 0.03}, "lowest_empty_state_shares": {"O": 0.37, "Si": 0.02, "Hf": 0.08, "Rb": 0.03, "Zr": 0.5}, "threshold_shift_V": -0.743, "largest_force_left_eV_per_angstrom": 0.555, "dopants": {"Rb": {"effective_coordination_number": 6.5, "oxygen_bond_angstrom": 3.018, "share_of_its_oxygens_on_Si": 0.61, "share_of_its_oxygens_on_Hf": 0.26}, "Zr": {"effective_coordination_number": 4.57, "oxygen_bond_angstrom": 2.073, "share_of_its_oxygens_on_Si": 0.38, "share_of_its_oxygens_on_Hf": 0.44}}, "Si_O_Si_bridges": 46, "oxygens_on_one_Si": 5, "O_O_bonds": 0}, "structure_from_the_learned_potentials": {"cell_angstrom": [10.5, 10.5, 29.0], "elements": "O Si Si O O Si Si O O Si O O O O O O Si Si O O O O O Si O O O O O Si O O Si Si Si O O O O O Si O Si O O Si O Si O O O O O O Si Si Si O Si O Si O O O O O Si Si Si O O O O O O O Hf O O Hf Hf O Hf O Hf O O Hf O O O Hf O O Hf O Hf O O Hf O O O O Hf O O O Hf Hf O O O Hf O Hf O Hf O O O Hf O Hf O Hf O O O Hf O O Hf O O Hf O Hf O O O Hf O O O O O O O Rb Rb Zr Zr Zr O O Zr O Rb O Rb O", "tags": "011101101001001000001100111100000101100011010011010001100011010011011000122121121211212112122221111211222212211222212111211221121211122122112122111111111111111111", "positions_angstrom": [[3.617, 1.126, 7.263], [1.488, 1.074, 10.63], [7.879, 0.678, 11.894], [8.175, 0.867, 10.27], [2.63, 7.328, 5.436], [7.228, 6.099, 11.232], [2.914, 2.973, 12.684], [6.095, 4.151, 5.673], [6.724, 7.107, 12.563], [1.507, 3.139, 6.059], [9.418, 0.23, 5.89], [2.241, 8.211, 9.968], [2.141, 4.634, 5.82], [0.182, 6.115, 5.882], [6.147, 2.973, 10.046], [10.441, 2.784, 5.727], [6.279, 2.517, 5.864], [1.749, 6.162, 6.212], [7.219, 9.412, 6.742], [8.988, 1.961, 7.813], [4.422, 2.895, 12.02], [9.109, 0.64, 12.868], [2.459, 2.173, 5.162], [8.832, 9.543, 6.843], [2.945, 2.58, 14.256], [4.902, 8.892, 13.385], [7.916, 7.548, 10.434], [4.931, 8.28, 10.978], [9.32, 8.074, 6.446], [2.61, 7.685, 8.532], [4.846, 8.746, 6.203], [6.202, 2.205, 7.462], [6.778, 5.261, 6.664], [1.399, 8.48, 11.295], [9.443, 6.507, 6.818], [0.141, 1.412, 9.795], [6.874, 1.953, 12.303], [1.699, 2.822, 7.654], [9.465, 6.393, 8.45], [7.808, 2.2, 5.412], [3.508, 8.044, 13.786], [5.933, 6.0, 10.247], [3.26, 8.761, 5.98], [0.042, 7.562, 10.942], [5.09, 1.649, 5.147], [9.194, 1.832, 6.188], [2.744, 1.427, 9.648], [5.941, 8.579, 12.191], [9.324, 9.931, 8.341], [8.765, 5.453, 10.918], [3.969, 6.852, 8.846], [2.619, 8.9, 7.457], [6.53, 4.688, 8.164], [1.236, 10.094, 11.251], [5.978, 3.133, 11.637], [3.077, 2.262, 8.29], [6.088, 8.315, 7.109], [6.265, 6.781, 6.619], [9.313, 6.823, 10.068], [1.796, 2.031, 11.91], [3.602, 1.123, 5.632], [2.389, 4.498, 12.722], [8.343, 5.433, 6.319], [1.749, 6.509, 7.82], [6.966, 9.796, 12.083], [3.399, 8.711, 15.262], [5.746, 3.326, 8.54], [9.262, 0.918, 9.07], [5.224, 7.331, 9.704], [5.972, 8.356, 8.742], [3.092, 10.142, 5.129], [4.138, 3.494, 8.39], [3.869, 4.233, 18.169], [0.198, 7.952, 21.847], [0.246, 9.703, 23.802], [9.306, 9.676, 19.951], [1.612, 9.702, 22.327], [1.316, 6.162, 20.124], [6.73, 9.662, 16.468], [6.861, 2.695, 22.346], [10.421, 7.971, 19.701], [5.45, 0.95, 21.857], [7.824, 2.585, 18.294], [3.932, 8.254, 17.992], [9.453, 4.446, 23.438], [8.949, 7.979, 18.115], [8.305, 9.699, 23.867], [10.49, 4.541, 19.707], [1.367, 4.331, 18.239], [7.972, 4.445, 22.059], [4.046, 2.662, 20.114], [6.861, 6.196, 22.345], [3.048, 9.7, 23.862], [8.307, 6.199, 23.867], [1.612, 2.701, 22.324], [6.569, 9.69, 20.078], [5.123, 7.944, 19.778], [4.879, 4.295, 14.934], [6.77, 4.469, 18.276], [6.864, 9.697, 22.341], [1.309, 9.737, 20.205], [4.005, 9.701, 20.066], [5.491, 2.695, 23.818], [5.445, 4.444, 21.859], [1.611, 6.202, 22.327], [2.727, 7.952, 22.043], [9.257, 6.234, 20.067], [7.975, 7.947, 22.054], [9.451, 7.948, 23.437], [5.255, 4.404, 19.696], [6.547, 6.203, 20.24], [5.447, 7.94, 21.858], [8.306, 2.695, 23.871], [9.453, 0.948, 23.436], [5.492, 6.193, 23.818], [2.568, 9.739, 18.628], [0.195, 4.45, 21.846], [5.2, 0.968, 19.755], [9.004, 0.788, 18.104], [1.4, 7.988, 18.288], [0.248, 2.701, 23.803], [2.639, 2.66, 18.681], [6.577, 2.696, 20.18], [4.194, 4.449, 23.439], [5.49, 9.697, 23.808], [2.56, 6.072, 18.259], [6.404, 7.774, 18.214], [2.729, 0.949, 22.041], [9.336, 2.809, 19.629], [4.194, 7.948, 23.439], [3.78, 0.944, 18.173], [6.218, 6.978, 15.563], [10.372, 0.924, 19.674], [2.725, 4.454, 22.043], [0.247, 6.199, 23.804], [7.754, 9.707, 18.36], [0.2, 0.955, 21.845], [4.195, 0.948, 23.438], [1.295, 0.931, 18.203], [1.308, 2.687, 20.216], [7.978, 0.947, 22.051], [7.834, 6.273, 18.632], [3.048, 2.7, 23.854], [3.048, 6.202, 23.859], [6.491, 1.08, 18.211], [8.489, 2.812, 16.389], [4.066, 6.219, 19.697], [8.106, 5.212, 14.643], [3.955, 6.479, 13.826], [0.619, 1.163, 15.041], [5.507, 1.611, 15.294], [6.107, 5.566, 14.208], [9.427, 4.453, 15.913], [5.23, 8.404, 16.377], [2.2, 8.181, 12.711], [6.602, 4.607, 12.162], [2.822, 4.756, 14.75], [2.656, 5.996, 16.315], [9.892, 3.527, 12.447], [0.694, 4.212, 15.112], [8.61, 8.666, 14.414], [9.345, 5.075, 17.844]]}, "structure_after_r2SCAN": {"cell_angstrom": [10.5, 10.5, 29.0], "elements": "O Si Si O O Si Si O O Si O O O O O O Si Si O O O O O Si O O O O O Si O O Si Si Si O O O O O Si O Si O O Si O Si O O O O O O Si Si Si O Si O Si O O O O O Si Si Si O O O O O O O Hf O O Hf Hf O Hf O Hf O O Hf O O O Hf O O Hf O Hf O O Hf O O O O Hf O O O Hf Hf O O O Hf O Hf O Hf O O O Hf O Hf O Hf O O O Hf O O Hf O O Hf O Hf O O O Hf O O O O O O O Rb Rb Zr Zr Zr O O Zr O Rb O Rb O", "tags": "011101101001001000001100111100000101100011010011010001100011010011011000122121121211212112122221111211222212211222212111211221121211122122112122111111111111111111", "positions_angstrom": [[3.617, 1.126, 7.263], [1.446, 1.125, 10.617], [7.784, 0.663, 11.854], [8.081, 0.848, 10.227], [2.63, 7.328, 5.436], [7.154, 6.104, 11.304], [2.847, 3.044, 12.709], [6.095, 4.151, 5.673], [6.583, 7.127, 12.622], [1.507, 3.139, 6.059], [9.418, 0.23, 5.89], [2.19, 8.348, 9.885], [2.141, 4.634, 5.82], [0.182, 6.115, 5.882], [6.11, 2.993, 10.053], [10.441, 2.784, 5.727], [6.279, 2.517, 5.864], [1.749, 6.162, 6.212], [7.219, 9.412, 6.742], [8.988, 1.961, 7.813], [4.348, 2.964, 12.024], [9.038, 0.628, 12.786], [2.459, 2.173, 5.162], [8.832, 9.543, 6.843], [2.807, 2.487, 14.212], [4.693, 8.916, 13.323], [7.82, 7.553, 10.469], [4.869, 8.288, 10.953], [9.32, 8.074, 6.446], [2.61, 7.685, 8.532], [4.846, 8.746, 6.203], [6.202, 2.205, 7.462], [6.778, 5.261, 6.664], [1.275, 8.528, 11.167], [9.443, 6.507, 6.818], [0.079, 1.413, 9.806], [6.802, 1.959, 12.265], [1.699, 2.822, 7.654], [9.465, 6.393, 8.45], [7.808, 2.2, 5.412], [3.229, 8.124, 13.635], [5.887, 5.996, 10.274], [3.26, 8.761, 5.98], [-0.057, 7.639, 10.805], [5.09, 1.649, 5.147], [9.194, 1.832, 6.188], [2.712, 1.408, 9.628], [5.822, 8.592, 12.207], [9.324, 9.931, 8.341], [8.698, 5.482, 10.94], [3.969, 6.852, 8.846], [2.619, 8.9, 7.457], [6.53, 4.688, 8.164], [1.224, 10.159, 11.311], [5.913, 3.168, 11.639], [3.077, 2.262, 8.29], [6.088, 8.315, 7.109], [6.265, 6.781, 6.619], [9.209, 6.835, 10.045], [1.73, 2.19, 11.815], [3.602, 1.123, 5.632], [2.335, 4.579, 12.899], [8.343, 5.433, 6.319], [1.749, 6.509, 7.82], [6.82, 9.829, 12.09], [2.841, 8.995, 14.924], [5.746, 3.326, 8.54], [9.211, 0.911, 9.07], [5.22, 7.335, 9.704], [5.972, 8.356, 8.742], [3.092, 10.142, 5.129], [4.138, 3.494, 8.39], [2.752, 4.328, 17.511], [-0.974, 8.104, 21.421], [-0.926, 9.855, 23.376], [8.185, 9.81, 19.598], [0.44, 9.854, 21.901], [0.186, 6.319, 19.69], [5.874, 9.602, 16.098], [5.689, 2.847, 21.92], [9.296, 8.113, 19.276], [4.278, 1.102, 21.431], [6.78, 2.735, 17.875], [2.93, 8.42, 17.558], [8.281, 4.598, 23.012], [7.913, 8.139, 17.716], [7.133, 9.851, 23.441], [9.323, 4.727, 19.314], [0.177, 4.537, 17.741], [6.8, 4.597, 21.633], [2.904, 2.866, 19.607], [5.689, 6.348, 21.919], [1.876, 9.852, 23.436], [7.135, 6.351, 23.441], [0.44, 2.853, 21.899], [5.412, 9.903, 19.733], [3.97, 8.095, 19.407], [4.648, 4.295, 14.873], [5.664, 4.567, 17.862], [5.692, 9.849, 21.915], [0.19, 9.871, 19.747], [2.857, 9.849, 19.676], [4.319, 2.847, 23.392], [4.273, 4.596, 21.433], [0.439, 6.354, 21.901], [1.555, 8.104, 21.617], [8.108, 6.4, 19.653], [6.804, 8.099, 21.628], [8.279, 8.1, 23.011], [4.14, 4.538, 19.228], [5.387, 6.291, 19.784], [4.275, 8.093, 21.433], [7.134, 2.847, 23.445], [8.281, 1.1, 23.01], [4.32, 6.345, 23.392], [1.509, 9.881, 18.207], [-0.976, 4.602, 21.42], [4.101, 1.136, 19.318], [7.926, 0.929, 17.764], [0.318, 8.118, 17.819], [-0.924, 2.853, 23.377], [1.502, 2.793, 18.172], [5.429, 2.832, 19.756], [3.022, 4.601, 23.014], [4.318, 9.849, 23.382], [1.422, 6.279, 17.825], [5.379, 8.045, 18.032], [1.557, 1.101, 21.615], [8.215, 2.961, 19.277], [3.022, 8.1, 23.014], [2.685, 1.082, 17.769], [5.944, 6.716, 15.98], [9.292, 1.071, 19.26], [1.553, 4.606, 21.617], [-0.925, 6.351, 23.378], [6.693, 9.861, 18.077], [-0.972, 1.107, 21.419], [3.024, 1.1, 23.012], [0.207, 1.058, 17.761], [0.203, 2.843, 19.746], [6.806, 1.1, 21.625], [6.709, 6.405, 18.126], [1.877, 2.852, 23.428], [1.876, 6.354, 23.433], [5.428, 1.197, 17.787], [7.709, 2.947, 16.105], [2.928, 6.319, 19.199], [8.003, 5.327, 14.542], [3.879, 6.709, 14.169], [0.819, 0.698, 14.512], [5.301, 1.443, 14.797], [5.932, 5.573, 14.316], [9.094, 4.31, 15.858], [4.508, 8.249, 16.102], [2.05, 8.007, 12.514], [6.523, 4.622, 12.191], [2.484, 4.648, 14.932], [1.722, 6.243, 15.892], [9.751, 3.478, 12.419], [0.462, 3.808, 15.159], [8.394, 8.479, 14.886], [8.25, 5.171, 17.529]]}, "run_times": ["melt and quench of 2 cells with the learned potential PET-MAD, 64 runs (162 atoms): 2,123 to 4,220 s each on 4 vCPUs (AMD EPYC, Intel Xeon).", "r²SCAN relaxation, 127 runs (162 atoms): 100 to 1,238 s each on 16 vCPUs (AMD EPYC, Intel Xeon).", "HSE06 single point, 4 runs (162 atoms): 411 to 592 s each on 16 vCPUs (AMD EPYC)."]}